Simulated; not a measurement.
{"formula": "Sr(NH2)2", "space_group": "I4_1/amd", "property": "Seebeck coefficient against doping and temperature", "of": {"carriers": "electrons"}, "method": {"name": "Boltzmann equation at a constant relaxation time, on r²SCAN's bands with spin–orbit coupling", "program": "The DFT code and BoltzTraP2 26.3.1", "known_error": "In our only tests with gaps over 1 eV in r²SCAN, on three oxides and TiCoSb, whose gaps reach 2.2 eV, it fell short of all 14 measured coefficients, typically by a third."}, "notes": ["BoltzTraP2 interpolated the bands from 195 k-points that symmetry leaves distinct, and misses further points near the edges by about 1 meV.", "Each mass is that of one parabolic band with as many electrons and the same conductivity or Seebeck coefficient.", "The values without an axis are for grains of all orientations side by side.", "While one sign of carrier conducts, the coefficient depends on how the relaxation time changes with energy, and not on its length. The second set of values has scattering in proportion to the density of states, which in doped crystals missed measurements by more, nearly always falling short, and sometimes had the wrong sign.", "The highest power factor is sought among the dopings of 10¹⁷ to 10²¹ per cm³ that give the coefficient the carriers' own sign, and leave the Fermi level within 0.5 eV of the gap.", "Doping only moves the Fermi level in the static crystal's bands, which is crude at 10²¹ per cm³. Phonon drag and polarons are left out, and whether the crystal can be so doped or so heated isn't calculated.", "The remaining notes are on the crystal's structure and ground state.", "The gap in r²SCAN is typically 20 to 30% too narrow, by our tests."], "caution": "Some of these results are doubtful; see the notes after them.", "values": {"net_doping_per_cm3": [1e+18, 1e+19, 1e+20, 1e+21], "seebeck_coefficient_microvolt_per_K": {"300 K": [-396, -206, -65, null], "600 K": [-486, -291, -120, null], "900 K": [-541, -344, -162, null]}, "seebeck_coefficient_with_scattering_by_density_of_states_microvolt_per_K": {"300 K": [-346, -162, -41, null], "600 K": [-436, -243, -82, null], "900 K": [-488, -293, -116, null]}, "seebeck_coefficient_by_axis_microvolt_per_K": {"a": {"300 K": [-396, -206, -66, null], "600 K": [-487, -292, -120, null], "900 K": [-542, -345, -163, null]}, "c": {"300 K": [-396, -205, -65, null], "600 K": [-486, -291, -119, null], "900 K": [-540, -343, -160, null]}}, "conductivity_over_relaxation_time_1e18_per_ohm_m_s": {"300 K": [0.059, 0.59, 5.5, null], "600 K": [0.057, 0.56, 5.4, null], "900 K": [0.055, 0.54, 5.3, null]}, "conductivity_over_relaxation_time_by_axis_1e18_per_ohm_m_s": {"a": {"300 K": [0.058, 0.57, 5.4, null], "600 K": [0.056, 0.55, 5.3, null], "900 K": [0.054, 0.54, 5.2, null]}, "c": {"300 K": [0.061, 0.61, 5.7, null], "600 K": [0.059, 0.59, 5.6, null], "900 K": [0.057, 0.56, 5.4, null]}}, "fermi_level_above_the_conduction_band_bottom_eV": {"300 K": [-0.05, 0.02, 0.16, null], "600 K": [-0.16, -0.04, 0.14, null], "900 K": [-0.29, -0.11, 0.12, null]}, "conductivity_mass_in_electron_masses": {"300 K": [0.48, 0.48, 0.51, null], "600 K": [0.5, 0.5, 0.52, null], "900 K": [0.52, 0.52, 0.54, null]}, "seebeck_mass_in_electron_masses": {"300 K": [0.47, 0.47, 0.48, null], "600 K": [0.47, 0.47, 0.48, null], "900 K": [0.48, 0.48, 0.49, null]}, "highest_power_factor_over_relaxation_time_1e10_W_per_m_K2_s": {"300 K": 2.8, "600 K": 7.8, "900 K": 14}, "doping_at_that_power_factor_per_cm3": {"300 K": 3e+19, "600 K": 8e+19, "900 K": 2e+20}, "seebeck_coefficient_at_that_power_factor_microvolt_per_K": {"300 K": -134, "600 K": -134, "900 K": -134}, "gap_of_these_bands_eV": 2.79}, "structure": {"origin_choice": 2, "cell": {"a": 5.454, "c": 11.074}, "sites": [["Sr", "4a", 0, 0.75, 0.125], ["N", "8e", 0, 0.25, 0.1113], ["H", "16h", 0, 0.1028, 0.5815]], "relaxed_in": "r²SCAN", "starting_structure": "a measured one, of the deuterated compound, from the Crystallography Open Database"}, "ground_state": {"method": "r²SCAN", "program": "dft", "energy_above_hull_meV_per_atom": 0, "magnetic_order": "none"}, "notes_on_the_results": {"notes": ["The bands have a gap of 2.79 eV, against a gap of 2.79 eV without spin–orbit coupling.", "Within 0.3 eV of their bottom, the conduction bands have minima at Γ (one valley).", "A null Seebeck coefficient at one doping is where the Fermi level would lie over 0.5 eV beyond the gap, which wasn't calculated."]}, "run_times": {"this_property": ["r²SCAN+SOC single point with band energies, 3 runs (14 atoms, 75 k-points): from 8 s (bands at 30 k-points) to 11 s (bands at 91 k-points) on 16 vCPUs (AMD EPYC), summing to 30 s.", "BoltzTraP2, band interpolation and Boltzmann transport (14 atoms, 5 bands, 195 irreducible k-points): 5 s on 4 vCPUs (Intel Xeon).", "BoltzTraP2, band interpolation and search for valleys (14 atoms, 5 bands, 195 irreducible k-points): 4 s on 4 vCPUs (Intel Xeon).", "Together these used 8.6 vCPU-minutes."]}}